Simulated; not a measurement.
{"formula": "Y2In3Sn", "space_group": "Pmm2", "property": "electric field gradients and quadrupole couplings", "method": {"name": "r²SCAN", "program": "dft", "known_error": "In our tests on 74 crystals, 83 quadrupole couplings of various elements lay typically 10% from the measured ones, and within 25% four times in five, though small ones can be far off."}, "notes": ["The gradients are for atoms at rest. Vzz is the tensor's principal value of largest size. A coupling is the size of eQVzz/h, for the isotope's tabulated quadrupole moment Q (Stone, IAEA, INDC(NDS)-0833, 2021). A site's number counts its element's sites in the structure's order.", "Spin–orbit coupling is left out, which can move the gradients at and beside In and Sn. In our tests it moved some heavy elements' by next to nothing, and Bi's in Bi₂Se₃ by over half."], "caution": "Some of these results are doubtful; see the notes after them.", "structure": {"cell": {"a": 3.511, "b": 5.054, "c": 8.615}, "sites": [["Y", "1a", 0, 0, 0], ["Y", "1b", 0, 0.5, 0.5043], ["In", "1c", 0.5, 0, 0.3332], ["In", "1c", 0.5, 0, 0.665], ["In", "1d", 0.5, 0.5, 0.1738], ["Sn", "1d", 0.5, 0.5, 0.8374]], "relaxed_in": "r²SCAN", "starting_structure": "a guess, made by putting other elements into a known structure and scaling its cell"}, "values": {"sites": {"Y1": {"Vzz_1e21_V_per_m2": -4.22, "asymmetry": 0.27}, "Y2": {"Vzz_1e21_V_per_m2": -4.96, "asymmetry": 0.08}, "In1": {"Vzz_1e21_V_per_m2": 3.38, "asymmetry": 0.41, "Vzz_axis": "along a", "isotope": "115In", "quadrupole_coupling_size_MHz": 63.1, "highest_NQR_line_MHz": 10.4}, "In2": {"Vzz_1e21_V_per_m2": -2.98, "asymmetry": 0.48, "Vzz_axis": "along c (towards a neighbouring In)", "isotope": "115In", "quadrupole_coupling_size_MHz": 55.7, "highest_NQR_line_MHz": 9.11}, "In3": {"Vzz_1e21_V_per_m2": -2.27, "asymmetry": 0.59, "Vzz_axis": "along b", "isotope": "115In", "quadrupole_coupling_size_MHz": 42.4, "highest_NQR_line_MHz": 6.87}, "Sn": {"Vzz_1e21_V_per_m2": 3.82, "asymmetry": 0.35}}}, "ground_state": {"method": "r²SCAN", "program": "dft", "energy_above_hull_meV_per_atom": 142, "magnetic_order": "none"}, "notes_on_the_results": {"notes": ["By Löwdin's projections, In1's p orbital along the axis of Vzz holds 0.74 electrons, and the two across it 0.75 each on average; In2's p orbital along the axis of Vzz holds 0.75 electrons, and the two across it 0.73 each on average; In3's p orbital along the axis of Vzz holds 0.75 electrons, and the two across it 0.73 each on average. These counts move charge from anions to cations, so they compare only between sites with like neighbours, and to about 0.03 electron. In our tests an imbalance of under 0.2 electron followed the gradient poorly.", "At Y1, Y2 and Sn, a coarser mesh of k-points may change the gradient by up to a quarter, or by 0.04 × 10²¹ V/m² where it is small.", "The remaining notes are on the crystal's structure and ground state.", "The crystal's relaxation moved far from the starting structure."]}, "run_times": {"this_property": ["r²SCAN single point with electric field gradients (6 atoms, 2,520 k-points): 24 s on 16 vCPUs (AMD EPYC).", "r²SCAN single point with electric field gradients (6 atoms, 1,170 k-points): 45 s on 4 vCPUs (AMD EPYC).", "r²SCAN single point (6 atoms, 560 k-points): 28 s on 4 vCPUs (AMD EPYC).", "Together these used 11 vCPU-minutes."]}}